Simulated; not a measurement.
{"formula": "YZnSbO", "space_group": "P4/nmm", "property": "spin–orbit splittings at the band edges", "method": {"name": "r²SCAN with spin–orbit coupling", "program": "dft", "known_error": "In our tests on 11 semiconductors with no atom heavier than tellurium, r²SCAN's split-off energies were typically 5% under the measured ones (in Carrier and Wei, arXiv:cond-mat/0403409), while its gaps are usually too narrow, and its spin splittings have had only one test against measurement (Sakano et al., arXiv:1205.3005)."}, "notes": ["The bands, and so the gap, were made self-consistent with spin–orbit coupling, with no atom moved.", "The crystal has an inversion, which with time reversal keeps every level twofold, so no band's spins are split.", "The remaining notes are on the crystal's structure and ground state.", "With spin–orbit coupling a gap in r²SCAN is usually too narrow, so it needn't be nearer the real one than the gap without."], "caution": "The crystal's structure or ground state is in some doubt; see the notes after the results.", "values": {"r²SCAN_gap_without_the_coupling_eV": 0.48, "r²SCAN_gap_with_the_coupling_eV": 0.35, "valence_top_at": "Γ", "conduction_bottom_at": "M", "valence_spin_splitting_meV": 0, "valence_spin_splitting_coefficient_α_eV_Å": 0, "conduction_spin_splitting_meV": 0, "conduction_spin_splitting_coefficient_α_eV_Å": 0}, "structure": {"origin_choice": 2, "cell": {"a": 4.068, "c": 9.431}, "sites": [["Y", "2c", 0.25, 0.25, 0.3916], ["Zn", "2a", 0.75, 0.25, 0], ["Sb", "2c", 0.25, 0.25, 0.8122], ["O", "2b", 0.75, 0.25, 0.5]], "relaxed_in": "r²SCAN", "starting_structure": "a calculated one from the Alexandria database"}, "ground_state": {"method": "r²SCAN", "program": "dft", "energy_above_hull_meV_per_atom": 13, "magnetic_order": "none"}, "notes_on_the_results": {"notes": ["Without the coupling, neither edge is a threefold level that lies clear of the other bands, so no split-off energy is given.", "The remaining notes are on the crystal's structure and ground state.", "In r²SCAN, a gap as narrow as this crystal's is often half the real one, or less."]}, "run_times": {"this_property": ["r²SCAN+SOC single point with band energies (8 atoms, 100 k-points, with a search for the band edges over many further k-points): 10 s on 16 vCPUs (AMD EPYC)."]}}